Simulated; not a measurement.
{"series": "C adatoms on faces of W", "what_changes": "the face", "about": "These values are gathered from the members' own records, and the series may have further members that aren't given here. A pair of members is compared in the methods that have both. The methods disagree on it if two put it in opposite orders, each by more than any stated margin, and it's otherwise too close to tell if one is within that margin. Signs are counted likewise. A percentage is null where the mean size is within the margin. Agreement between methods doesn't show that they're right.", "quantities": [{"quantity": "barrier for hopping, in the easiest direction, in eV", "methods_and_checks": ["Plane-wave PAW in the DFT code. Sites and paths were searched on a learned potential that was corrected to each member's first method, and were converged in every semilocal one, while any hybrid's values are single points. A barrier for hopping is the highest saddle on the lowest route that was found from the adatom's lowest site to a copy of it, less that site's energy. On flat faces, mostly of metals, r²SCAN+rVV10's barriers have a median error of 26% against 87 measurements, which misses our mark of 20%."], "members": [{"member": "W(100)", "note": "Its own record lists a doubt.", "r²SCAN+rVV10": 1.861, "PBEsol": 1.85, "RPBE": 1.69}, {"member": "W(110)", "r²SCAN+rVV10": 1.121, "PBEsol": 1.189, "RPBE": 1.045}, {"member": "W(211)", "note": "Its own record lists a doubt.", "PBEsol": 0.934, "r²SCAN+rVV10": 0.81, "RPBE": 0.67}], "agreement": {"margin": 0.02, "all methods": {"on_each_member's_sign": {"agree": 3, "disagree": 0}, "on_each_pair's_order": {"agree": 3, "disagree": 0}}, "PBEsol against r²SCAN+rVV10": {"on_each_member's_sign": {"agree": 3, "disagree": 0}, "on_each_pair's_order": {"agree": 3, "disagree": 0}, "mean_difference": 0.0603, "mean_absolute_difference_as_percent_of_the_mean_size": 5.4, "mean_absolute_difference_in_changes_between_members_as_percent_of_their_mean_size": 12.8}, "RPBE against r²SCAN+rVV10": {"on_each_member's_sign": {"agree": 3, "disagree": 0}, "on_each_pair's_order": {"agree": 3, "disagree": 0}, "mean_difference": -0.129, "mean_absolute_difference_as_percent_of_the_mean_size": 10.2, "mean_absolute_difference_in_changes_between_members_as_percent_of_their_mean_size": 9.0}}}, {"quantity": "barrier for hopping, in any other direction, in eV", "methods_and_checks": ["Plane-wave PAW in the DFT code. Sites and paths were searched on a learned potential that was corrected to each member's first method, and were converged in every semilocal one, while any hybrid's values are single points. A barrier for hopping is the highest saddle on the lowest route that was found from the adatom's lowest site to a copy of it, less that site's energy. On flat faces, mostly of metals, r²SCAN+rVV10's barriers have a median error of 26% against 87 measurements, which misses our mark of 20%."], "members": [{"member": "W(100)", "note": "Its own record lists a doubt.", "r²SCAN+rVV10": 1.947, "PBEsol": 2.115, "RPBE": 1.701}, {"member": "W(211)", "note": "Its own record lists a doubt.", "PBEsol": 1.09, "r²SCAN+rVV10": 1.03, "RPBE": 0.93}], "agreement": {"margin": 0.02, "all methods": {"on_each_member's_sign": {"agree": 2, "disagree": 0}, "on_each_pair's_order": {"agree": 1, "disagree": 0}}, "PBEsol against r²SCAN+rVV10": {"on_each_member's_sign": {"agree": 2, "disagree": 0}, "on_each_pair's_order": {"agree": 1, "disagree": 0}, "mean_difference": 0.114, "mean_absolute_difference_as_percent_of_the_mean_size": 7.7, "mean_absolute_difference_in_changes_between_members_as_percent_of_their_mean_size": 11.8}, "RPBE against r²SCAN+rVV10": {"on_each_member's_sign": {"agree": 2, "disagree": 0}, "on_each_pair's_order": {"agree": 1, "disagree": 0}, "mean_difference": -0.173, "mean_absolute_difference_as_percent_of_the_mean_size": 11.6, "mean_absolute_difference_in_changes_between_members_as_percent_of_their_mean_size": 15.9}}}, {"quantity": "adsorption energy, in eV", "methods_and_checks": ["Plane-wave PAW in the DFT code. Sites and paths were searched on a learned potential that was corrected to each member's first method, and were converged in every semilocal one, while any hybrid's values are single points. An adsorption energy is from the clean slab and the free atom, and is negative where the atom binds. Against 26 measured adsorption energies of metal atoms, nearly all on metals, r²SCAN+rVV10's median error is 26% (0.53 eV; always guessing the measured median gives 15%), and it binds too strongly in 21. That misses our mark of 10%."], "members": [{"member": "W(100)", "note": "Its own record lists a doubt.", "r²SCAN+rVV10": -9.206, "PBEsol": -9.766, "RPBE": -8.628}, {"member": "W(110)", "r²SCAN+rVV10": -8.122, "PBEsol": -8.637, "RPBE": -7.729}, {"member": "W(211)", "note": "Its own record lists a doubt.", "PBEsol": -8.156, "r²SCAN+rVV10": -7.576, "RPBE": -7.166}], "agreement": {"margin": 0.02, "all methods": {"on_each_member's_sign": {"agree": 3, "disagree": 0}, "on_each_pair's_order": {"agree": 3, "disagree": 0}}, "PBEsol against r²SCAN+rVV10": {"on_each_member's_sign": {"agree": 3, "disagree": 0}, "on_each_pair's_order": {"agree": 3, "disagree": 0}, "mean_difference": -0.552, "mean_absolute_difference_as_percent_of_the_mean_size": 6.6, "mean_absolute_difference_in_changes_between_members_as_percent_of_their_mean_size": 4.0}, "RPBE against r²SCAN+rVV10": {"on_each_member's_sign": {"agree": 3, "disagree": 0}, "on_each_pair's_order": {"agree": 3, "disagree": 0}, "mean_difference": 0.46, "mean_absolute_difference_as_percent_of_the_mean_size": 5.5, "mean_absolute_difference_in_changes_between_members_as_percent_of_their_mean_size": 11.3}}}]}